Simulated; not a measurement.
{"formula": "BaSe2", "space_group": "C2/c", "property": "point defect", "of": {"defect": "Sb on Se's site"}, "method": {"name": "r²SCAN+rVV10 supercell at one k-point, searched from several starting structures in PBEsol, corrected for its size, and set against HSE06's band edges", "program": "VASP 6.6.1, with our DFT code for the band edges and the permittivity, and pydefect 0.10.1 for the correction", "known_error": "Twenty-four acceptors' levels were 0.26 eV from measured ones on average, and mostly too deep; formation energies were 0.5 eV off for Schottky and Frenkel pairs, nearly all in halides, and a like calculation of neutral oxygen vacancies was 0.8 eV off."}, "notes": ["Charges from +1 to −1 were calculated, in a supercell of 48 atoms whose images lie 9.9 Å apart. There, at one mean-value k-point, away from Γ, VASP relaxed ten defect structures with PBEsol, and then, with r²SCAN+rVV10, the best at each charge that the defect held. A relaxation stops, often at its first step in the second functional, once it is predicted to gain under 4 meV more in the first or 8 meV in the second, and that gain is counted. One that runs out of steps may have up to 50 meV left. The size correction (after Kumagai and Oba) uses a static permittivity of 8.4 to 13.5 by axis.", "Only the nearest neighbours are listed, so longer bonds may be left out."], "caution": "The crystal's structure or ground state is in some doubt; see the notes after the results.", "structure": {"cell": {"a": 9.775, "b": 4.915, "c": 9.314, "beta": 117.87}, "sites": [["Ba", "4e", 0, 0.1279, 0.25], ["Se", "8f", 0.1567, 0.3711, 0.0271]], "relaxed_in": "r²SCAN+rVV10", "starting_structure": "a measured one from the Crystallography Open Database"}, "values": {"host_band_gap_eV": 1.64, "stable_charges": [1, -1], "transition_levels": [{"charges": "+1/-1", "above_valence_band_eV": 0.73, "below_conduction_band_eV": 0.91}], "formation_energy_with_fermi_level_at_valence_band_top_eV": {"+1": 1.51, "-1": 2.98}, "formation_energy_with_fermi_level_in_mid_gap_eV": 2.16, "growth_for_these_energies": {"favours_the_defect": "most", "chemical_potentials_from_elements_at_0_K_eV": {"Sb": -0.83, "Se": -0.14}, "in_equilibrium_with": ["the phases into which the crystal would decompose, in its place", "solid BaSe₃ from the Materials Project", "solid Ba₃Sb₂Se₇ from the Materials Project"]}}, "ground_state": {"method": "r²SCAN+rVV10", "program": "our DFT code", "energy_above_hull_meV_per_atom": 11, "magnetic_order": "none"}, "notes_on_the_results": {"notes": ["Aligned by the mean electrostatic potential, HSE06's valence-band top lies 0.34 eV below r²SCAN+rVV10's, and its conduction-band bottom 0.30 eV above r²SCAN+rVV10's, whose gap is 1.00 eV with the supercell's settings. Unless it is said below, a deep level stays put while those edges move, so its depth changes by that edge's shift.", "The level (+1/−1) takes more than one electron at once (negative U), and there the charge 0 lies 0.23 eV higher with its hole self-trapped (and its self-interaction taken out).", "At a charge of −1, it has 3 Se at 2.58 to 2.79 Å, where Se had 1 Se at 2.42 Å, and lies 1.5 Å off the site, and one Se atom has moved 1.4 Å towards the defect's site. At a charge of +1, it has 2 Se at 2.55 to 2.58 Å, where Se had 1 Se at 2.42 Å, and lies 1.5 Å off the site, and one Se atom has moved 1.3 Å towards the defect's site.", "These energies put the crystal 11 meV per atom above its competing phases of other formulas, which is within the functional's error, so it is taken as level with them, which narrows the chemical potentials' range or fixes them.", "The following capture's numbers are only for information, and aren't settled, since one of its two states is never stable. At a charge of 0 the defect can capture an electron from the conduction-band bottom, which frees 1.14 eV. The atoms then move, by 8.0 amu^½ Å in mass-weighted distance, and give 0.47 eV to phonons, so the emission peaks at 0.67 eV. Of that relaxation, 0.16 eV is the correction for the cell's size, mostly for the ions' polarisation beyond it. The motion and its forces are only those within the cell. By the forces that set off that motion, the phonons' mean energy is 18 meV, and so the Huang–Rhys factor is 27. That makes the band 0.22 eV wide at half its height in the cold, and 0.37 eV at 300 K. The two states' parabolas cross 0.24 eV up, which is the classical barrier to capture without light. Any error in HSE06's gap passes into these energies. This capture is at the level (0/−1), 0.50 eV above the valence-band top and 1.14 eV below the conduction-band bottom. That isn't among the levels above, since the state at a charge of 0 misses being stable by 0.23 eV where it comes nearest. In that state the hole traps itself. 32% of its orbital is on one Se, with 48% in all on two more Se, up to 5.1 Å away. The first Se's bond to Se, of 2.58 Å, lengthens by 0.05 Å, and its 4 bonds to Ba, of 3.23 to 3.40 Å, change by between −0.05 and +0.16 Å. Two other bonds of 2.66 to 2.91 Å, each between two Se, shorten by between 0.19 and 0.32 Å.", "With the Fermi level at the valence-band top, the formation energy is 2.48 eV at a charge of 0. By these runs that charge is never stable.", "The remaining notes are on the crystal's structure and ground state.", "At its size, the gap in r²SCAN+rVV10 is typically 20 to 40% too narrow, by our tests, and can be under half the real one."]}, "run_times": {"this_property": ["Our DFT code, r²SCAN single point, 2 runs (6 atoms): 7 s (60 k-points) and 14 s (240 k-points) on 4 vCPUs (AMD EPYC).", "Our DFT code, r²SCAN single point with band energies, 5 runs (6 atoms): from 6 s (60 k-points, bands at 15 k-points) to 15 s (60 k-points, bands at 103 k-points) on 4 vCPUs (AMD EPYC), summing to 53 s.", "Our DFT code, HSE06 single point with band energies (6 atoms, 81 k-points, bands at 7 k-points): 2.0 min on 16 vCPUs (AMD EPYC).", "Our DFT code, r²SCAN DFPT Γ-point phonons, permittivity and Born charges with their ground state (6 atoms, 120 k-points, 800-point k-mesh for the density and further k-points of its own for the field's response): 2.3 min on 16 vCPUs (AMD EPYC).", "pydefect, finite-size charge corrections, 17 runs: 2 to 4 s each on 4 vCPUs, summing to 45 s.", "Its runs, timed or not, include those on the perfect crystal, and any on an element, but not those behind its hull of competing phases."]}}